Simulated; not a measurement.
{"film": "amorphous Ga–Zn oxide (Ga:Zn = 5:1)", "defect": "an oxygen vacancy", "method": "Plane-wave PAW DFT in VASP 6.6.1, with the potentials In_d, Ga_d_GW, Zn, O and H, at 450 eV, in a periodic amorphous cell of about 72 metal atoms, made self-consistent at the one k-point (¼, ¼, ¼). Each run begins with a rough one in PBEsol, which in a charged cell gives a BRMIX warning, as it starts from neutral atoms. Every run is a single point at a structure that r²SCAN relaxed in our DFT code, in a cell that a learned potential had quenched. A defect's structure is a minimum from a search about one site. It needn't be the lowest there, nor its charge the stable one. The cell has one defect for about 100 O, and a uniform background cancels any charge. Its O are matched to the perfect film's by the least movement, which also names any vacant site, and a distance from the defect is from the nearest of that site and its H. r²SCAN and LAK are meta-GGAs, and HSE06 is a screened hybrid. A shift is a core electron's binding energy, as XPS sees it, less its element's mean in the perfect cell. An initial-state shift has no hole, and is that of the depth of r²SCAN's 1s level, for the metals too. A shift with the hole comes from the cost in total energy of taking an electron from one atom's O 1s, In 3d, Ga 2p or Zn 2p shell and out of the cell, while the valence electrons relax, without spin, and the atoms and the other core electrons are held. That cost less the 1s level's depth is set against its mean over eight O, or two atoms of that metal, drawn at random from the perfect cell, and the difference is added to the initial-state shift. A defect's cell is aligned with the perfect one on the levels of the half of the atoms that lie furthest from the defect. The atoms described are any hydroxyl's O, the nearest metal to any H on metal and, where electrons are trapped, the nearby metal or pair of metals whose spheres gain most s electrons in r²SCAN. Beside an H, those must also match the metals that hold the electrons in our DFT code. If that leaves no O or no metal, the most changed one is added, which is that within 4 Å whose 1s level the defect moves most, up or down. In, Ga and Zn count as bonded to O within 2.65, 2.35 and 2.5 Å, and to H within 2.45, 2.2 and 2.25, and H to O within 1.3.", "film's_making": "The film is modelled by 8 cubic, periodic and stoichiometric cells of 174 atoms, with no surface and no hydrogen of their own. A learned potential cooled each from a melt, at 10 K/ps from 1,900 to 700 K, at no pressure. r²SCAN relaxed the cells to zero pressure, though a cube keeps a shear stress of about 1 GPa, and aged them: it put a vacancy (neutral, and +2) or a proton at each O, or a hydride beside each metal atom, relaxed, undid that and relaxed again, and kept any form that was over 0.04 eV lower with no O–O or metal–metal bond. A wider search can still find lower ones. A sputtered or ALD film isn't made so, and its structure may differ.", "known_errors": "An initial-state shift can have the wrong sign beside a defect: in our first 450 or so defects, r²SCAN's hole added 0.4 to 1.0 eV at a hydroxyl, and took 0.3 to 1.0 eV from a metal with trapped electrons, 0.2 ± 0.1 from a hydride's metal and 0.1 ± 0.2 from an O beside a vacancy. Beside a charged defect that was alone, with no free carriers, the shifts would be roughly 0.2 eV higher for each positive charge and lower for each negative one, which can be 100% of them, and that isn't added. The few drawn atoms leave the zero of the shifts with a hole unsure by about 0.04 eV, or 8% of a shift of 0.5 eV. In five defects' cells, a cutoff of 600 eV or four k-points moved r²SCAN's shifts by at most 0.01 eV, or 2% of their mean size. Between gases, such shifts were within about 5% of those of PySCF with all electrons, though each metal had only two or three gases. No larger cell was tried, and no second code has repeated a film.", "lab_check": "Against hydroxyls' measured O 1s shifts in eight crystalline hydroxides and oxyhydroxides, r²SCAN's were 14% (0.16 eV) off on average, mostly too small, which passes our bar of 25%. LAK's and HSE06's were 12% off. In amorphous InGaZnO₄, ZnGa₂O₄ and ZnAl₂O₄, seven separations of O 1s from a metal's line, less the same in that metal's own oxide, were 92% (0.23 eV) off in r²SCAN, which misses that bar, though the sources themselves scatter by 0.1 to 0.3 eV. The shifts of metal–metal bonds in GaSe and InSe had the right sign and were 33% too small, but are too few for a test. No shift at a vacancy or a hydride was checked.", "series": "XPS shifts: oxygen vacancies in amorphous Ga–Zn oxide (Ga:Zn = 5:1)", "cell": {"name": "cell 3, site 162", "atoms_with_no_defect": "Ga60 Zn12 O102", "side_Å": 12.83, "film's_density_g/cm³": 5.2}, "charge": "+2", "metals_about_the_vacant_site_in_the_perfect_film": "Ga3", "atoms_within_4_Å_of_the_defect_or_described_below,_by_their_numbers_in_this_cell,_xyz_in_Å": "the vacant site: 0.00 0.00 0.00; Ga 57: 0.96 1.39 -1.38; O 161: 1.87 1.25 0.17; O 122: 0.83 -0.44 2.33; Ga 52: -0.84 0.44 2.33; Ga 23: 2.31 -0.36 1.05; O 120: -1.09 -2.21 -1.01; O 126: -0.16 2.70 -0.64; O 91: 0.55 0.33 -2.77; O 158: 1.75 -2.29 0.77; Ga 44: 0.46 -3.03 -0.42; Zn 69: -0.20 -1.46 -2.77; O 113: 0.08 2.05 2.61; Ga 2: 0.26 3.14 1.09; O 89: -1.81 -1.10 2.58; O 73: -2.25 1.70 2.07; O 96: 3.45 -0.84 -0.44; O 132: 1.38 -2.70 -1.97; O 128: -2.58 0.98 -2.79", "atoms": [{"line": "O 1s of atom 161", "is": "the most changed O within 4 Å", "neighbours_(and_how_many_O_each_metal_has)": "Ga at 1.81 Å (4 O), Ga at 1.89 Å (5 O), Ga at 2.03 Å (5 O)", "from_the_defect_Å": 2.26, "in_the_perfect_film": "Ga at 1.87 Å (5 O), Ga at 1.93 Å (5 O), Ga at 1.95 Å (5 O)", "moved_from_there_Å": 0.41, "initial-state_shift_in_r²SCAN_eV": 0.46, "of_which_the_change_from_the_perfect_film_eV": 0.76, "shift_with_the_hole_eV": {"r²SCAN": 0.45, "LAK": 0.45, "HSE06": 0.48}}, {"line": "Ga 2p of atom 52", "is": "the most changed metal within 4 Å", "neighbours": "O at 1.83, 1.88, 1.89 and 1.91 Å; nearest metal Ga at 3.00 Å", "from_the_defect_Å": 2.52, "in_the_perfect_film": "O at 1.87, 1.92, 1.93, 2.01 and 2.09 Å; nearest metal Ga at 2.87 Å", "moved_from_there_Å": 0.58, "initial-state_shift_in_r²SCAN_eV": 0.69, "of_which_the_change_from_the_perfect_film_eV": 0.75, "shift_with_the_hole_eV": {"r²SCAN": 0.65, "LAK": 0.64, "HSE06": 0.71}}], "other_atoms_within_4_Å": {"columns": "the atom (and its neighbours), its distance from the defect in Å, its initial-state shift in r²SCAN, and the change in that from the perfect film, in eV", "rows": ["Ga 57 (4 O, was 5 O) 2.18 0.41 0.66", "O 122 (Ga2Zn) 2.51 -0.13 0.51", "Ga 23 (5 O) 2.56 0.42 0.58", "O 120 (Ga2Zn) 2.66 0.35 0.04", "O 126 (Ga3) 2.78 0.62 0.41", "O 91 (Ga2Zn) 2.85 0.17 0.36", "O 158 (Ga3) 2.98 0.34 0.34", "Ga 44 (4 O) 3.09 0.14 0.08", "Zn 69 (5 O) 3.14 0.11 -0.16", "O 113 (Ga3Zn) 3.32 0.21 0.38", "Ga 2 (4 O) 3.33 0.38 0.23", "O 89 (Ga2Zn) 3.34 0.36 0.45", "O 73 (Ga3) 3.50 0.04 0.39", "O 96 (Ga2Zn) 3.57 -0.26 0.01", "O 132 (Ga2Zn, was Ga3Zn) 3.62 -0.22 -0.28", "O 128 (Ga2Zn) 3.92 -0.46 -0.03"]}, "initial-state_shifts_in_r²SCAN_of_the_cell's_101_O": {"mean_change_from_the_perfect_film_of_the_12_within_4_Å_eV": 0.28, "greatest_eV": {"here": 0.96, "at_the_same_sites_in_the_perfect_film": 0.97}, "number_over_+0.8_eV": {"here": 2, "at_the_same_sites_in_the_perfect_film": 2}}, "rough_addition_to_the_shifts_beside_the_defect_if_it_were_alone,_with_no_background_or_free_carriers,_as_a_point_charge_in_the_film's_calculated_static_permittivity_eV": 0.47, "mean_seconds_for_one_hole_on_16_vCPUs,_with_the_last_two_starting_from_r²SCAN's_orbitals": {"the start in PBEsol": 287, "r²SCAN": 382, "LAK": 472, "HSE06": 4519}, "run_times": ["r²SCAN ground state, with core levels and field gradients, in VASP, 2 runs (173 to 174 atoms): 516 to 633 s each on 16 vCPUs (Intel Xeon).", "single points with a core hole in r²SCAN, then LAK, then HSE06, in VASP, 2 runs (173 atoms): 5,609 to 5,716 s each on 16 vCPUs (AMD EPYC, Intel Xeon).", "LAK ground state, with core levels and field gradients, in VASP (173 atoms): 665 s on 16 vCPUs (AMD EPYC).", "HSE06 ground state, with core levels and field gradients, in VASP (173 atoms): 3,528 s on 16 vCPUs (AMD EPYC)."]}